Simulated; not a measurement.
{"material": "amorphous Pr₀.₉Sc₀.₁O₁.₅ on monolayer MoS₂", "family": "amorphous insulators on monolayer channels", "design": {"channel": "MoS2", "host": "Pr", "guest": "Sc", "share": 0.1, "nitrogen": 0}, "what": "one periodic stack of amorphous Pr₀.₉Sc₀.₁O₁.₅ and monolayer MoS₂, with two interfaces", "formula": "Mo12Pr36Sc4H8O64S24", "method": "A stack is periodic, with one perfect trigonal prismatic sheet of 12 formula units between the two faces of a film of the insulator. The film was melted and quenched alone by the learned potential PET-MAD, with every mass set to 25 u, and four hydrogens on each face, which extra anions balance (two H₂O in an oxide). Restraints kept it within 21 Å, the anions apart, and each hydrogen on an anion near its face. That potential, with D3's dispersion, laid the sheet on the film and set the stack's height. Then r²SCAN+rVV10 relaxed its atoms for up to about eight steps at Γ, and r²SCAN at one other k-point lined up the sheet and the film's middle by the potentials at their atoms. The insulator's edges are medians over 6 cells of the glass alone, which PET-MAD quenched and r²SCAN relaxed. They are from PBE0 with 1/ε∞ of exact exchange, in one snapshot of PET-MAD's zero-point and 300 K vibrations. The sheet is cut from the 2H crystal, as r²SCAN+rVV10 relaxes that. Its edges are the free sheet's in HSE06, each moved as spin–orbit coupling moves r²SCAN's. The code is our DFT code, but for the crystal, the spin–orbit shifts and the glass's ε∞, which are VASP's.", "check_against_measurements": {"summary": "This method failed its check, against 20 barriers for holes by photoemission on MoS₂ and WS₂ of one or more layers. A change of insulator was 1.31 eV off (root mean square), where 0.5 was allowed and predicting no change gives 1.28. The values were 1.0 eV off, and the worst, one each of TiO₂ and ZnO, 2.5 eV. Three changes of channel on silica were 0.95 eV off, against 0.57. Six conduction edges by internal photoemission were from 0.4 eV too low to 1.4 eV too high. These figures are from before hydrogen was tethered to the anions in the melt. The channel's gap, which the barrier for electrons subtracts, is unchecked, as are the density, the permittivity and the bonds.", "properties": {}}, "known_limit": "Where our DFT code holds a lanthanide's 4f shell in the core, it uses pslibrary's PAW files with an added f projector. That projector was set by agreement with VASP, so a repeat in VASP isn't wholly independent.", "caveats": ["The barriers rest on the dipoles of the film's faces, which the potential and the assumed amount of hydrogen set, and the standard errors leave that out. The potential feels no long-range field, and nothing keeps a film unpolarised. So a stack's barriers are for the film's middle, between faces whose own can differ by 2 eV. An insulator that is grown on a sheet may meet it quite differently, and its screening of the sheet's gap isn't included.", "A stack has a gap if r²SCAN gives it over 0.3 eV at its one k-point. The others are averaged in, and the mean is unsound if they are the majority.", "The learned potential treated Pr as La. DFT has Pr with its 4f shell in the core, so the edges leave out any 4f levels.", "By our own rule, a cell is partly crystallised if its cations' strongest Bragg peak is over half a perfect crystal's. Glassy ones have 0.15 to 0.4 of it, and some lie between.", "The hybrid's gaps of these glasses can miss those of real films by about 2 eV either way. Silica's is 9.9 eV against a measured 8.9 (Afanas'ev and Stesmans, 2000).", "The quick quench leaves defects in some films, such as molecules of water, or silicon with under four anions."], "this_stack": {"electron_barrier_ev": 3.732, "hole_barrier_ev": -0.864, "r2scan_gap_at_one_k_point_ev": 0.197}, "mean_of_all_stacks": {"electron_barrier_ev": 3.476, "hole_barrier_ev": -0.607, "percent_with_a_gap": 75.0}, "partly_crystallised": false, "strongest_bragg_peak_of_the_cations": 0.454, "closest_pair_across_without_hydrogen": {"atoms": "S–O", "angstrom": 2.94}, "hydrogens_on_no_anion": 0, "oxygens_with_two_or_more_hydrogens": 0, "quench_ps": 15.6, "structure_from_learned_potential": {"lattice_angstrom": [[11.0, 0.0, 0.0], [-5.5, 9.526, 0.0], [0.0, 0.0, 24.806]], "sites_fractional": [["Mo", 0.1819, 0.7118, 0.0551], ["S", 0.8489, 0.3785, 0.9927], ["S", 0.848, 0.3767, 0.1189], ["Mo", 0.3477, 0.0452, 0.0553], ["S", 0.0115, 0.7104, 0.9938], ["S", 0.0167, 0.7134, 0.1168], ["Mo", 0.1805, 0.2109, 0.0565], ["S", 0.8462, 0.8775, 0.9942], ["S", 0.8498, 0.8801, 0.1201], ["Mo", 0.3482, 0.5445, 0.0572], ["S", 0.0144, 0.2107, 0.9935], ["S", 0.0145, 0.2125, 0.1195], ["Mo", 0.5144, 0.8789, 0.0568], ["S", 0.1827, 0.5437, 0.9933], ["S", 0.1803, 0.5459, 0.1184], ["Mo", 0.5141, 0.3776, 0.0574], ["S", 0.1803, 0.0448, 0.9927], ["S", 0.1824, 0.0439, 0.1181], ["Mo", 0.6818, 0.7121, 0.058], ["S", 0.3484, 0.378, 0.9947], ["S", 0.3466, 0.3773, 0.1203], ["Mo", 0.85, 0.0453, 0.0568], ["S", 0.5154, 0.713, 0.9954], ["S", 0.5139, 0.7127, 0.1202], ["Mo", 0.6822, 0.2124, 0.0554], ["S", 0.3499, 0.8794, 0.9933], ["S", 0.3463, 0.8794, 0.1182], ["Mo", 0.8464, 0.5426, 0.0566], ["S", 0.5149, 0.2126, 0.9933], ["S", 0.5143, 0.2093, 0.1181], ["Mo", 0.0141, 0.8795, 0.0558], ["S", 0.6797, 0.5453, 0.9953], ["S", 0.6814, 0.5442, 0.1206], ["Mo", 0.014, 0.377, 0.056], ["S", 0.6829, 0.0445, 0.9942], ["S", 0.6829, 0.0462, 0.118], ["Pr", 0.5907, 0.0562, 0.774], ["Pr", 0.0938, 0.4967, 0.3775], ["O", 0.7791, 0.0081, 0.3737], ["Pr", 0.2737, 0.3228, 0.5288], ["O", 0.7545, 0.0774, 0.252], ["Pr", 0.5362, 0.0424, 0.2297], ["O", 0.6784, 0.7403, 0.6386], ["O", 0.0977, 0.7441, 0.6636], ["O", 0.8857, 0.3018, 0.4291], ["O", 0.4216, 0.8058, 0.6306], ["O", 0.3613, 0.8605, 0.7933], ["O", 0.9496, 0.9008, 0.6992], ["O", 0.9099, 0.2766, 0.62], ["O", 0.0179, 0.2012, 0.5031], ["Pr", 0.6718, 0.7365, 0.5408], ["O", 0.1051, 0.1081, 0.2375], ["O", 0.0554, 0.1092, 0.6112], ["O", 0.5912, 0.1748, 0.414], ["Pr", 0.709, 0.0577, 0.4623], ["O", 0.0243, 0.2574, 0.3322], ["O", 0.6174, 0.1629, 0.6879], ["O", 0.1038, 0.4678, 0.2507], ["O", 0.2499, 0.9661, 0.4119], ["O", 0.2755, 0.2525, 0.3574], ["O", 0.2275, 0.9537, 0.2831], ["Pr", 0.8474, 0.349, 0.6953], ["O", 0.2478, 0.3029, 0.7981], ["O", 0.2555, 0.1043, 0.6967], ["Sc", 0.1903, 0.4378, 0.7671], ["O", 0.1865, 0.7149, 0.3332], ["O", 0.9426, 0.6997, 0.4031], ["Pr", 0.1456, 0.3412, 0.6412], ["Pr", 0.8298, 0.9913, 0.6581], ["O", 0.6884, 0.2238, 0.5288], ["O", 0.7555, 0.9788, 0.5655], ["Sc", 0.2178, 0.6864, 0.6204], ["O", 0.468, 0.1892, 0.8062], ["O", 0.184, 0.7557, 0.8842], ["O", 0.6865, 0.7409, 0.3043], ["O", 0.8467, 0.9168, 0.4715], ["Pr", 0.4267, 0.1552, 0.3497], ["Pr", 0.1017, 0.084, 0.7603], ["O", 0.1774, 0.5167, 0.5726], ["O", 0.7146, 0.5071, 0.8629], ["Sc", 0.9644, 0.0195, 0.5375], ["O", 0.9198, 0.6329, 0.2338], ["O", 0.5174, 0.7373, 0.4199], ["O", 0.4777, 0.5686, 0.8849], ["Pr", 0.4894, 0.6859, 0.6975], ["Pr", 0.6326, 0.3921, 0.5508], ["O", 0.218, 0.4057, 0.4438], ["O", 0.1368, 0.9248, 0.8064], ["Pr", 0.7706, 0.1959, 0.3343], ["Pr", 0.059, 0.1521, 0.4067], ["O", 0.212, 0.8043, 0.5549], ["O", 0.4313, 0.1374, 0.5907], ["O", 0.7199, 0.4378, 0.6384], ["O", 0.3238, 0.5371, 0.3359], ["O", 0.0353, 0.2606, 0.7236], ["Pr", 0.9587, 0.3743, 0.5242], ["O", 0.7997, 0.2676, 0.7882], ["Pr", 0.5747, 0.0393, 0.5996], ["Sc", 0.1099, 0.8436, 0.3597], ["Pr", 0.8882, 0.4568, 0.8366], ["O", 0.4428, 0.3019, 0.4817], ["Pr", 0.4407, 0.4862, 0.4142], ["O", 0.1145, 0.6032, 0.4612], ["O", 0.5787, 0.2588, 0.2696], ["Pr", 0.3791, 0.0629, 0.4904], ["Pr", 0.1419, 0.7453, 0.7562], ["Pr", 0.7077, 0.4945, 0.2836], ["Pr", 0.4757, 0.2845, 0.6776], ["Pr", 0.3325, 0.6881, 0.4965], ["O", 0.5817, 0.5154, 0.7249], ["O", 0.4956, 0.9322, 0.5073], ["O", 0.8503, 0.4422, 0.3368], ["O", 0.9029, 0.5583, 0.7535], ["O", 0.9926, 0.9434, 0.3492], ["O", 0.6878, 0.5966, 0.4688], ["O", 0.1263, 0.5374, 0.8144], ["O", 0.4077, 0.803, 0.2394], ["Pr", 0.1608, 0.966, 0.6185], ["Pr", 0.8673, 0.9597, 0.2752], ["O", 0.1625, 0.0455, 0.5186], ["Pr", 0.2234, 0.3422, 0.2817], ["O", 0.9193, 0.8167, 0.5707], ["O", 0.8593, 0.5164, 0.5194], ["O", 0.5217, 0.0103, 0.3203], ["Pr", 0.1742, 0.7115, 0.2421], ["Pr", 0.0174, 0.7467, 0.4971], ["O", 0.6533, 0.9141, 0.7244], ["Pr", 0.3236, 0.0098, 0.8604], ["O", 0.4431, 0.5638, 0.5209], ["Pr", 0.4914, 0.4308, 0.8117], ["O", 0.5262, 0.9579, 0.8742], ["O", 0.2168, 0.5555, 0.694], ["O", 0.3739, 0.3727, 0.6182], ["Pr", 0.4818, 0.7811, 0.3286], ["O", 0.3966, 0.59, 0.7836], ["Pr", 0.7716, 0.7761, 0.3973], ["Pr", 0.8151, 0.6587, 0.6799], ["O", 0.5901, 0.4307, 0.3632], ["Pr", 0.3615, 0.6961, 0.8582], ["Pr", 0.7534, 0.4319, 0.4243], ["H", 0.8979, 0.6279, 0.1959], ["H", 0.0138, 0.409, 0.2345], ["H", 0.1852, 0.0045, 0.2666], ["H", 0.1222, 0.0997, 0.1999], ["H", 0.717, 0.5706, 0.8903], ["H", 0.5845, 0.9927, 0.9058], ["H", 0.49, 0.5484, 0.9208], ["H", 0.1376, 0.7389, 0.9184]]}, "structure_after_r2scan": {"lattice_angstrom": [[11.0, 0.0, 0.0], [-5.5, 9.526, 0.0], [0.0, 0.0, 24.806]], "sites_fractional": [["Mo", 0.2124, 0.7736, 0.0567], ["S", 0.88, 0.4417, 0.9941], ["S", 0.879, 0.4405, 0.1205], ["Mo", 0.3803, 0.1079, 0.0564], ["S", 0.0448, 0.7732, 0.9946], ["S", 0.047, 0.7751, 0.1198], ["Mo", 0.2122, 0.2745, 0.0575], ["S", 0.8782, 0.9405, 0.9946], ["S", 0.8801, 0.9411, 0.121], ["Mo", 0.3798, 0.608, 0.0584], ["S", 0.0457, 0.274, 0.9945], ["S", 0.046, 0.2744, 0.1208], ["Mo", 0.5462, 0.941, 0.0576], ["S", 0.2138, 0.607, 0.9945], ["S", 0.2121, 0.6078, 0.1205], ["Mo", 0.5451, 0.4402, 0.0579], ["S", 0.2124, 0.1078, 0.9936], ["S", 0.214, 0.1074, 0.1188], ["Mo", 0.7123, 0.7748, 0.0581], ["S", 0.3787, 0.4408, 0.9953], ["S", 0.3784, 0.44, 0.1213], ["Mo", 0.8797, 0.1076, 0.0577], ["S", 0.5457, 0.7743, 0.9951], ["S", 0.5462, 0.7752, 0.1215], ["Mo", 0.7124, 0.2746, 0.0568], ["S", 0.3799, 0.9402, 0.994], ["S", 0.3777, 0.9408, 0.1195], ["Mo", 0.879, 0.6075, 0.0577], ["S", 0.5462, 0.2755, 0.9937], ["S", 0.5458, 0.2729, 0.1203], ["Mo", 0.0455, 0.9405, 0.0569], ["S", 0.7116, 0.6077, 0.9952], ["S", 0.7123, 0.6072, 0.1209], ["Mo", 0.046, 0.4406, 0.0575], ["S", 0.7129, 0.1073, 0.9943], ["S", 0.7133, 0.1092, 0.12], ["Pr", 0.571, 0.0071, 0.7647], ["Pr", 0.0894, 0.4791, 0.3813], ["O", 0.7513, 0.9688, 0.364], ["Pr", 0.2807, 0.299, 0.5349], ["O", 0.7515, 0.0688, 0.2492], ["Pr", 0.5342, 0.0321, 0.2316], ["O", 0.6583, 0.6926, 0.6315], ["O", 0.0724, 0.7123, 0.6598], ["O", 0.8817, 0.2482, 0.4304], ["O", 0.4036, 0.7618, 0.6205], ["O", 0.3292, 0.8534, 0.788], ["O", 0.9268, 0.8498, 0.7103], ["O", 0.8728, 0.2292, 0.6167], ["O", 0.0436, 0.1968, 0.516], ["Pr", 0.66, 0.7137, 0.5364], ["O", 0.102, 0.0971, 0.2388], ["O", 0.0404, 0.0689, 0.6191], ["O", 0.5922, 0.1565, 0.4099], ["Pr", 0.6792, 0.009, 0.4579], ["O", 0.0124, 0.2371, 0.3316], ["O", 0.5908, 0.1197, 0.6854], ["O", 0.107, 0.452, 0.2426], ["O", 0.2583, 0.9613, 0.4095], ["O", 0.2735, 0.2426, 0.3623], ["O", 0.2333, 0.9445, 0.2827], ["Pr", 0.8214, 0.3053, 0.694], ["O", 0.2367, 0.2932, 0.7921], ["O", 0.2377, 0.0303, 0.7022], ["Sc", 0.1691, 0.4232, 0.7647], ["O", 0.1789, 0.6977, 0.3371], ["O", 0.9473, 0.6909, 0.404], ["Pr", 0.1113, 0.3043, 0.6381], ["Pr", 0.8102, 0.9315, 0.6547], ["O", 0.6669, 0.1844, 0.5239], ["O", 0.7437, 0.9517, 0.5617], ["Sc", 0.1956, 0.6503, 0.6222], ["O", 0.4565, 0.2007, 0.7917], ["O", 0.2114, 0.7856, 0.8994], ["O", 0.6941, 0.7197, 0.3023], ["O", 0.8572, 0.9277, 0.4664], ["Pr", 0.4232, 0.1454, 0.35], ["Pr", 0.0906, 0.0731, 0.7537], ["O", 0.1525, 0.4845, 0.5732], ["O", 0.6884, 0.472, 0.8665], ["Sc", 0.9596, 0.9998, 0.539], ["O", 0.9329, 0.6498, 0.2374], ["O", 0.5345, 0.7307, 0.422], ["O", 0.474, 0.5881, 0.883], ["Pr", 0.4614, 0.6336, 0.6871], ["Pr", 0.6169, 0.3495, 0.5567], ["O", 0.2081, 0.3925, 0.4446], ["O", 0.1111, 0.9264, 0.815], ["Pr", 0.761, 0.1777, 0.3359], ["Pr", 0.0505, 0.1456, 0.4135], ["O", 0.1925, 0.7713, 0.5545], ["O", 0.4164, 0.1114, 0.5905], ["O", 0.6915, 0.3891, 0.6443], ["O", 0.3248, 0.5308, 0.3382], ["O", 0.0133, 0.2405, 0.7234], ["Pr", 0.938, 0.3357, 0.5232], ["O", 0.7693, 0.2225, 0.7855], ["Pr", 0.5646, 0.0055, 0.5974], ["Sc", 0.1103, 0.8356, 0.3616], ["Pr", 0.8585, 0.4221, 0.8284], ["O", 0.4494, 0.2852, 0.4815], ["Pr", 0.4365, 0.4729, 0.4183], ["O", 0.0851, 0.5636, 0.465], ["O", 0.5837, 0.2528, 0.2706], ["Pr", 0.371, 0.0396, 0.4908], ["Pr", 0.1044, 0.7633, 0.7499], ["Pr", 0.7221, 0.4887, 0.2908], ["Pr", 0.4543, 0.2423, 0.6864], ["Pr", 0.3057, 0.6531, 0.5041], ["O", 0.5644, 0.4906, 0.7243], ["O", 0.4717, 0.8959, 0.507], ["O", 0.8526, 0.4251, 0.344], ["O", 0.8878, 0.5307, 0.7494], ["O", 0.9971, 0.9389, 0.3532], ["O", 0.6961, 0.5884, 0.4678], ["O", 0.1042, 0.5166, 0.8204], ["O", 0.409, 0.7884, 0.235], ["Pr", 0.1564, 0.9365, 0.6148], ["Pr", 0.8708, 0.9583, 0.282], ["O", 0.1558, 0.0206, 0.5201], ["Pr", 0.2171, 0.3261, 0.288], ["O", 0.9058, 0.7975, 0.5705], ["O", 0.8372, 0.4811, 0.5237], ["O", 0.5134, 0.9907, 0.3193], ["Pr", 0.1754, 0.6948, 0.2491], ["Pr", 0.9929, 0.7082, 0.4995], ["O", 0.6237, 0.8687, 0.7144], ["Pr", 0.3263, 0.0172, 0.8487], ["O", 0.433, 0.5369, 0.5201], ["Pr", 0.4769, 0.4319, 0.8094], ["O", 0.5148, 0.9464, 0.8659], ["O", 0.1978, 0.5225, 0.6891], ["O", 0.3453, 0.3396, 0.6282], ["Pr", 0.4994, 0.7691, 0.3274], ["O", 0.3752, 0.5783, 0.7785], ["Pr", 0.7778, 0.7637, 0.397], ["Pr", 0.7903, 0.6142, 0.6784], ["O", 0.5891, 0.4207, 0.3666], ["Pr", 0.3353, 0.6872, 0.8502], ["Pr", 0.7369, 0.4029, 0.4295], ["H", 0.9154, 0.6994, 0.2093], ["H", 0.0103, 0.3809, 0.2366], ["H", 0.1861, 0.9919, 0.2674], ["H", 0.121, 0.0828, 0.2021], ["H", 0.7129, 0.5515, 0.8895], ["H", 0.5856, 0.9828, 0.8937], ["H", 0.538, 0.6114, 0.9127], ["H", 0.1114, 0.7455, 0.8964]]}, "definitions": "The barrier for holes is the channel's valence edge less the insulator's, and that for electrons is the insulator's conduction edge less the channel's. By our own rule, the glass's valence edge passes over one filled level for every 20 anions, which in oxides usually puts it 0.2 to 0.7 eV under the highest, and with nitrogen can put it further. Its conduction edge passes over up to as many empty levels that are spread over fewer than ten atoms.", "run_times": ["r²SCAN and HSE06 on the channel in our DFT code, 2 runs (3 to 12 atoms): 8 to 30 s each on 16 vCPUs (AMD EPYC, Intel Xeon).", "melt, quench and vibrations of the glass with PET-MAD, 6 runs (95 atoms): 1,530 to 3,794 s each on 4 vCPUs (AMD EPYC).", "r²SCAN relaxation of the glass in our DFT code, 6 runs (95 atoms): 206 to 412 s each on 16 vCPUs (AMD EPYC).", "levels of the glass in our DFT code, once with HSE06 and twice with dielectric-dependent PBE0, 6 runs (95 atoms): 290 to 715 s each on 16 vCPUs (AMD EPYC, Intel Xeon).", "melt and quench of the film with PET-MAD, 16 runs (112 atoms): 1,298 to 3,862 s each on 4 vCPUs (AMD EPYC, Intel Xeon).", "relaxation of the sheet on the film with PET-MAD and D3, 16 runs (148 atoms): 189 to 588 s each on 4 vCPUs (AMD EPYC, Intel Xeon).", "r²SCAN+rVV10 relaxation of the stack in our DFT code, 16 runs (148 atoms): 79 to 340 s each on 16 vCPUs (AMD EPYC, Intel Xeon)."]}